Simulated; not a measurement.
{"formula": "C7H9N3O", "space_group": "P2_1/c", "property": "band gap", "method": {"name": "HSE06, without phonons or spin–orbit coupling, but for the values that name the coupling", "program": "dft", "known_error": ""}, "notes": ["Coordinates of k are in the reciprocal axes of the conventional cell."], "caution": "The crystal's structure or ground state is in some doubt; see the notes after the results.", "values": {"band_gap_eV": 3.7, "gap_type": "indirect", "valence_top_at": "zone-boundary point k = (0.5, 0.5, 0)", "conduction_bottom_at": "Γ", "least_direct_gap_eV": 3.88, "least_direct_gap_at": "Γ", "band_gap_with_spin_orbit_eV": 3.7}, "structure": {"cell": {"a": 5.051, "b": 14.101, "c": 10.047, "beta": 105.04}, "sites": [["C", "4e", 0.0112, 0.0476, 0.1905], ["C", "4e", 0.0293, 0.6926, 0.4614], ["C", "4e", 0.0751, 0.2228, 0.5055], ["C", "4e", 0.1204, 0.1357, 0.1469], ["C", "4e", 0.3361, 0.191, 0.5804], ["C", "4e", 0.3822, 0.1665, 0.2189], ["C", "4e", 0.4895, 0.2508, 0.1867], ["H", "4e", 0.0448, 0.678, 0.0758], ["H", "4e", 0.2342, 0.6724, 0.5189], ["H", "4e", 0.2521, 0.1288, 0.8715], ["H", "4e", 0.3091, 0.541, 0.4883], ["H", "4e", 0.3234, 0.069, 0.4687], ["H", "4e", 0.3373, 0.061, 0.7572], ["H", "4e", 0.3063, 0.7267, 0.7578], ["H", "4e", 0.3786, 0.5834, 0.8972], ["H", "4e", 0.5016, 0.1225, 0.3013], ["O", "4e", 0.1119, 0.0096, 0.3046], ["N", "4e", 0.2087, 0.509, 0.3984], ["N", "4e", 0.3518, 0.0675, 0.8601], ["N", "4e", 0.4302, 0.1052, 0.5532]], "relaxed_in": "r²SCAN+rVV10", "starting_structure": "a measured one from the Crystallography Open Database"}, "ground_state": {"method": "r²SCAN+rVV10", "program": "dft", "energy_above_hull_meV_per_atom": 180, "band_gap_eV": 2.98, "magnetic_order": "none"}, "notes_on_the_results": {"notes": ["Spin–orbit coupling doesn't change the gap in r²SCAN on this structure, and so is taken not to change HSE06's.", "The remaining notes are on the crystal's structure and ground state.", "Its volume ends 6% smaller and its cell's a ends 7% shorter than in the measured structure from which it began. The calculation leaves out thermal and zero-point expansion."]}, "run_times": {"this_property": ["HSE06 single point with band energies (80 atoms, 20 k-points, bands at 7 k-points): 69 s on 32 vCPUs (Intel Xeon).", "r²SCAN single point, 2 runs (80 atoms): 11 s (16 k-points) and 11 s (60 k-points) on 16 vCPUs.", "r²SCAN single point with band energies, 3 runs (80 atoms, 16 k-points): from 19 s (bands at 57 k-points) to 22 s (bands at 19 k-points) on 16 vCPUs, summing to 61 s.", "r²SCAN+SOC single point with band energies (80 atoms, 16 k-points, with a search for the band edges over many further k-points): 18 s on 16 vCPUs (AMD EPYC).", "Together these used 64 vCPU-minutes.", "Of these, the runs added for a study of the band edges with spin–orbit coupling (methods run: r²SCAN, r²SCAN+SOC) used 27 vCPU-minutes.", "A calculation may also rest on runs that weren't added for it."]}}